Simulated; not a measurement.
{"series": "on bare wurtzite ZnO(10-10): M(NMe₂)₄ dissociates at its bond to NMe₂", "what_changes": "the central atom M", "about": "These values are gathered from the members' own records, and the series may have further members that aren't given here. A pair of members is compared in the methods that have both. The methods disagree on it if two put it in opposite orders, each by more than any stated margin, and it's otherwise too close to tell if one is within that margin. Signs are counted likewise. A percentage is null where the mean size is within the margin. Agreement between methods doesn't show that they're right.", "quantities": [{"quantity": "the adsorption energy, in eV", "methods_and_checks": ["Plane-wave PAW DFT on slabs in the DFT code, with no zero-point terms. A learned potential proposed the structures, r²SCAN+rVV10 converged them, and any other method is a single point on those. This sort of step missed our check against measurements. Against 2 measured activation energies of water's and methanol's sticking on Si(001), with zero-point terms added, r²SCAN+rVV10 was off by 0.45 eV on average (123% of their mean size), and too low in each. On the same structures the error was 0.27 eV (74%) in HSE06-D3(BJ), 0.33 eV (92%) in rev-vdW-DF2, 0.15 eV (40%) in RPBE. An apparent activation energy of sticking is only a rough measure of the saddle's energy from the gas. No precursor was checked. RPBE has no dispersion term, so can put a state that dispersion binds, as it does a large adsorbed molecule, far too high. The methods' agreement is therefore also counted without it."], "members": [{"member": "Hf", "note": "Its own record lists a doubt. Its path starts with one bond already parted, for which no saddle was located.", "r²SCAN+rVV10": -4.0, "HSE06-D3(BJ)": -3.86, "rev-vdW-DF2": -3.33, "RPBE": -0.39}, {"member": "Sn", "note": "Its own record lists a doubt.", "r²SCAN+rVV10": -3.6, "HSE06-D3(BJ)": -3.51, "rev-vdW-DF2": -3.04, "RPBE": -0.58}, {"member": "Zr", "note": "Its own record lists a doubt. Its path starts with one bond already parted, for which no saddle was located.", "r²SCAN+rVV10": -4.16, "HSE06-D3(BJ)": -3.98, "rev-vdW-DF2": -3.49, "RPBE": -0.52}], "agreement": {"margin": 0.03, "all methods but RPBE": {"on_each_member's_sign": {"agree": 3, "disagree": 0}, "on_each_pair's_order": {"agree": 3, "disagree": 0}}, "all methods": {"on_each_member's_sign": {"agree": 3, "disagree": 0}, "on_each_pair's_order": {"agree": 1, "disagree": 2}}, "HSE06-D3(BJ) against r²SCAN+rVV10": {"on_each_member's_sign": {"agree": 3, "disagree": 0}, "on_each_pair's_order": {"agree": 3, "disagree": 0}, "mean_difference": 0.137, "mean_absolute_difference_as_percent_of_the_mean_size": 3.5, "mean_absolute_difference_in_changes_between_members_as_percent_of_their_mean_size": 16.1}, "rev-vdW-DF2 against r²SCAN+rVV10": {"on_each_member's_sign": {"agree": 3, "disagree": 0}, "on_each_pair's_order": {"agree": 3, "disagree": 0}, "mean_difference": 0.633, "mean_absolute_difference_as_percent_of_the_mean_size": 16.2, "mean_absolute_difference_in_changes_between_members_as_percent_of_their_mean_size": 19.6}, "RPBE against r²SCAN+rVV10": {"on_each_member's_sign": {"agree": 3, "disagree": 0}, "on_each_pair's_order": {"agree": 1, "disagree": 2}, "mean_difference": 3.42, "mean_absolute_difference_as_percent_of_the_mean_size": 87.3, "mean_absolute_difference_in_changes_between_members_as_percent_of_their_mean_size": 110.7}}}, {"quantity": "the reaction energy, in eV", "methods_and_checks": ["Plane-wave PAW DFT on slabs in the DFT code, with no zero-point terms. A learned potential proposed the structures, r²SCAN+rVV10 converged them, and any other method is a single point on those. This sort of step missed our check against measurements. Against 2 measured activation energies of water's and methanol's sticking on Si(001), with zero-point terms added, r²SCAN+rVV10 was off by 0.45 eV on average (123% of their mean size), and too low in each. On the same structures the error was 0.27 eV (74%) in HSE06-D3(BJ), 0.33 eV (92%) in rev-vdW-DF2, 0.15 eV (40%) in RPBE. An apparent activation energy of sticking is only a rough measure of the saddle's energy from the gas. No precursor was checked. RPBE has no dispersion term, so can put a state that dispersion binds, as it does a large adsorbed molecule, far too high. The methods' agreement is therefore also counted without it."], "members": [{"member": "Hf", "note": "Its own record lists a doubt.", "r²SCAN+rVV10": -3.89, "HSE06-D3(BJ)": -3.82, "rev-vdW-DF2": -3.29, "RPBE": -0.64}, {"member": "Sn", "note": "Its own record lists a doubt.", "r²SCAN+rVV10": -3.93, "HSE06-D3(BJ)": -3.73, "rev-vdW-DF2": -3.42, "RPBE": -0.91}, {"member": "Zr", "note": "Its own record lists a doubt.", "r²SCAN+rVV10": -4.45, "HSE06-D3(BJ)": -4.35, "rev-vdW-DF2": -3.89, "RPBE": -1.23}], "agreement": {"margin": 0.03, "all methods but RPBE": {"on_each_member's_sign": {"agree": 3, "disagree": 0}, "on_each_pair's_order": {"agree": 2, "disagree": 1}}, "all methods": {"on_each_member's_sign": {"agree": 3, "disagree": 0}, "on_each_pair's_order": {"agree": 2, "disagree": 1}}, "HSE06-D3(BJ) against r²SCAN+rVV10": {"on_each_member's_sign": {"agree": 3, "disagree": 0}, "on_each_pair's_order": {"agree": 2, "disagree": 1}, "mean_difference": 0.123, "mean_absolute_difference_as_percent_of_the_mean_size": 3.0, "mean_absolute_difference_in_changes_between_members_as_percent_of_their_mean_size": 23.2}, "rev-vdW-DF2 against r²SCAN+rVV10": {"on_each_member's_sign": {"agree": 3, "disagree": 0}, "on_each_pair's_order": {"agree": 3, "disagree": 0}, "mean_difference": 0.557, "mean_absolute_difference_as_percent_of_the_mean_size": 13.6, "mean_absolute_difference_in_changes_between_members_as_percent_of_their_mean_size": 16.1}, "RPBE against r²SCAN+rVV10": {"on_each_member's_sign": {"agree": 3, "disagree": 0}, "on_each_pair's_order": {"agree": 3, "disagree": 0}, "mean_difference": 3.16, "mean_absolute_difference_as_percent_of_the_mean_size": 77.3, "mean_absolute_difference_in_changes_between_members_as_percent_of_their_mean_size": 41.1}}}]}